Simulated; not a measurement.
{"material": "amorphous Ge₂₆As₅Te₄₄Se₂₅", "family": "infrared chalcogenide glasses", "design": {"base": "Te", "second": "As", "second_percent": 5, "third": "Ge", "third_percent": 26, "fourth": "Se", "fourth_percent": 25}, "nominal_atomic_percent": {"As": 5.0, "Ge": 26.0, "Se": 25.0, "Te": 44.0}, "method": "One cell of this glass, which learned potentials quenched from the melt and DFT then relaxed. One cell's values scatter about the glass's. The melts were cooled under a load, which was chosen to bring six trial glasses near their measured densities. So fast a quench leaves more disorder than a real glass has, and the composition may really crystallise or unmix. VASP then calculated the cells in r²SCAN+rVV10 at one k-point, without spin. A cell counts as relaxed if no force is over 0.15 eV/Å. A learned potential proposes how the ions follow a strain or a field, and directions in which it slides are pinned. That can leave one cell's modulus a fifth too high. The moduli are Voigt's averages, an upper bound. Neighbours are counted within 0.4 Å of the sum of their covalent radii but not across four-membered rings, and their means are over the atoms. The mean bond length averages each kind of bond's median. The formation energy is from the elements' crystals and molecules, whose runs had their own cutoff and k-meshes, with no correction. The electrons' responses are plain r²SCAN's. The spectrum is of independent electrons on a finer mesh, with the empty bands raised by HSE06's shift. Tauc's line is fitted where α is 100,000 to 400,000 per cm. The index is at 1550 nm, from that spectrum alone. The index leaves out the defects' absorption, below the Tauc gap or under 0.25 eV in r²SCAN. A nearly gapless cell's index can be a fifth from the others'.", "check_against_measurements": {"summary": "Against measurements on chalcogenide films and glasses, this method's mean error, and its root-mean-square error in a change, were: density 3% low and 4% (32 cases, and 1 with no value); Young's modulus 14% low and 20% (32 cases); index 7% high and 11% (18 cases); dielectric constant κ 4% high and 24% (8 cases, and 2 with no value); Tauc gap 22% low and 29% (27 cases). Over amorphous materials of all sorts, they were 1% high and 2% for 50 bond lengths, and 1% high and 13% for 53 coordination numbers. Between like materials the Tauc gap did no better than predicting no change. There were too few cases to judge dielectric constant κ. No formation energy or thermal conductivity was compared.", "properties": {"density": {"bar": "met", "least_change_taken_as_resolved": "10%"}, "Young's modulus": {"bar": "missed, with an error in a change of 20%, against a bar of 13% and 44% for predicting no change", "least_change_taken_as_resolved": "22%"}, "refractive index": {"bar": "missed, with an error in a change of 11%, against a bar of 3.5% and 22% for predicting no change", "least_change_taken_as_resolved": "13%"}, "mean bond length": {"bar": "missed, with an error in a change of 2.7% among films, against a bar of 2% and 22% for predicting no change", "least_change_taken_as_resolved": "4%"}, "mean coordination number": {"bar": "missed, with an error in a change of 13% (15% among films), against a bar of 10% and 69% for predicting no change", "least_change_taken_as_resolved": "17%"}}, "failed": {"Tauc gap, between like materials": "an error in a change of 29%, against a bar of 9% and 24% for predicting no change"}}, "atoms_in_the_cell": {"As": 4, "Ge": 26, "Se": 25, "Te": 44}, "density_g_per_cm3": 5.034, "youngs_modulus_gpa": 20.97, "mean_coordination": 2.687, "mean_bond_length_angstrom": 2.577, "formation_energy_ev_per_atom": -0.019, "static_dielectric_constant": 19.593, "refractive_index": 3.772, "tauc_gap_ev": 0.726, "bulk_modulus_gpa": 15.29, "shear_modulus_gpa": 8.247, "electronic_dielectric_constant": 12.317, "hse06_gap_between_levels_at_gamma_ev": 0.836, "failures": [], "structure_from_the_learned_potential": {"cubic_cell_side_angstrom": 14.74, "positions_angstrom": {"As": [[9.827, 8.86, 1.537], [9.478, 13.009, 7.989], [5.686, 1.297, 1.597], [14.191, 1.372, 2.074]], "Ge": [[1.515, 7.089, 9.944], [6.594, 2.563, 10.748], [2.727, 13.05, 9.399], [2.964, 11.313, 14.226], [7.544, 5.497, 5.924], [10.986, 13.55, 9.882], [2.37, 13.716, 2.226], [4.743, 10.15, 10.631], [14.35, 14.403, 0.171], [8.052, 0.759, 9.904], [3.318, 1.795, 10.035], [9.47, 0.34, 3.279], [5.01, 13.118, 4.822], [9.674, 4.075, 8.899], [12.032, 12.326, 2.297], [11.339, 6.83, 13.151], [12.728, 3.907, 0.117], [14.387, 8.807, 8.233], [8.291, 9.059, 11.805], [5.341, 2.266, 12.91], [3.082, 4.874, 11.98], [3.904, 4.94, 4.787], [1.442, 11.357, 2.92], [13.864, 12.472, 9.654], [2.952, 7.862, 13.523], [12.149, 10.619, 6.202]], "Se": [[4.341, 14.437, 10.468], [1.807, 7.9, 7.723], [4.938, 3.319, 9.197], [5.895, 0.286, 14.1], [14.529, 11.181, 7.739], [9.231, 5.999, 7.528], [1.295, 1.553, 8.892], [1.447, 9.724, 13.322], [8.563, 11.087, 13.009], [3.489, 10.488, 1.682], [4.835, 13.76, 2.378], [2.896, 2.326, 12.395], [12.942, 14.455, 8.761], [13.697, 12.1, 0.595], [14.296, 8.309, 10.564], [7.426, 0.288, 4.427], [3.65, 11.002, 8.685], [1.68, 5.911, 13.778], [12.101, 11.716, 10.998], [0.19, 3.273, 0.736], [5.61, 3.594, 3.829], [1.708, 1.16, 3.091], [6.972, 3.194, 5.736], [1.019, 12.829, 11.035], [1.328, 4.772, 10.196]], "Te": [[10.052, 10.475, 7.934], [12.723, 4.762, 12.406], [4.596, 0.504, 6.334], [3.485, 2.778, 1.269], [11.388, 1.651, 0.112], [13.379, 13.674, 4.07], [10.511, 7.94, 10.958], [6.361, 8.407, 3.624], [9.328, 6.111, 0.027], [12.392, 7.957, 6.846], [11.208, 0.169, 5.234], [2.602, 8.274, 4.232], [11.981, 5.881, 1.798], [10.527, 4.032, 3.987], [12.889, 3.434, 6.551], [12.274, 3.972, 9.254], [6.961, 7.062, 13.054], [3.948, 7.623, 11.012], [8.383, 4.376, 11.178], [7.024, 9.426, 9.566], [5.193, 8.374, 0.134], [2.812, 5.992, 2.698], [7.493, 12.211, 5.052], [13.053, 7.983, 0.027], [7.671, 9.496, 5.89], [5.223, 6.723, 6.256], [9.823, 13.341, 1.367], [7.542, 10.082, 1.679], [5.638, 4.15, 14.64], [8.612, 6.284, 3.653], [5.045, 11.734, 12.66], [8.981, 1.868, 7.707], [2.836, 11.65, 5.31], [2.333, 3.609, 6.363], [10.704, 10.155, 14.161], [2.193, 13.96, 14.291], [0.109, 5.317, 6.27], [13.299, 0.705, 12.827], [14.733, 8.975, 3.866], [7.2, 13.153, 9.246], [2.012, 14.296, 7.113], [10.01, 0.502, 11.579], [11.452, 10.07, 3.425], [9.182, 2.64, 2.0]]}}, "structure_relaxed_by_dft": {"cubic_cell_side_angstrom": 14.775, "positions_angstrom": {"As": [[9.9, 8.981, 1.472], [9.392, 12.779, 8.001], [5.657, 1.31, 1.669], [14.282, 1.31, 1.973]], "Ge": [[1.64, 7.037, 9.884], [6.58, 2.43, 10.812], [2.591, 13.089, 9.421], [3.077, 11.342, 14.082], [7.774, 5.498, 6.029], [10.898, 13.358, 9.894], [2.446, 13.573, 2.146], [4.734, 10.123, 10.583], [14.372, 14.331, 0.126], [7.95, 0.568, 9.936], [3.242, 1.785, 10.042], [9.481, 0.425, 3.002], [4.851, 13.64, 5.052], [9.734, 3.818, 8.957], [12.12, 12.435, 2.407], [11.342, 6.814, 13.096], [12.879, 3.935, 0.034], [14.493, 8.733, 8.129], [8.345, 9.044, 11.713], [5.357, 2.228, 12.979], [3.039, 4.896, 12.033], [4.021, 4.964, 4.873], [0.821, 12.13, 3.562], [13.845, 12.357, 9.622], [2.943, 7.919, 13.562], [12.157, 10.616, 6.255]], "Se": [[4.202, 14.439, 10.556], [1.919, 7.828, 7.659], [4.957, 3.293, 9.274], [5.876, 0.249, 14.173], [14.588, 11.098, 7.687], [9.362, 5.858, 7.764], [1.081, 1.539, 9.158], [1.543, 9.814, 13.073], [8.661, 11.114, 12.903], [3.549, 10.421, 1.464], [4.876, 13.846, 2.509], [2.922, 2.381, 12.415], [12.811, 14.254, 8.679], [13.843, 12.066, 0.77], [14.417, 8.227, 10.466], [7.435, 0.41, 4.087], [3.547, 11.029, 8.705], [1.689, 5.942, 13.865], [12.101, 11.546, 10.968], [0.299, 3.15, 0.546], [5.845, 3.891, 3.765], [1.737, 0.969, 3.016], [7.049, 3.265, 5.715], [0.896, 12.774, 11.065], [1.367, 4.736, 10.199]], "Te": [[10.038, 10.252, 7.866], [12.848, 4.819, 12.363], [4.898, 0.957, 6.44], [3.464, 2.794, 1.345], [11.476, 1.722, 0.073], [13.361, 13.825, 4.275], [10.583, 7.962, 10.898], [6.615, 8.411, 3.798], [9.313, 6.169, 14.697], [12.57, 7.918, 6.652], [10.851, 0.073, 5.132], [2.91, 8.715, 4.323], [12.22, 5.888, 1.753], [10.711, 4.028, 4.188], [13.041, 3.207, 6.537], [12.347, 3.653, 9.237], [7.178, 7.099, 13.081], [4.061, 7.529, 11.084], [8.5, 4.116, 11.255], [7.015, 9.356, 9.466], [5.067, 8.661, 0.205], [2.815, 6.277, 2.973], [7.175, 12.427, 5.097], [13.045, 7.946, 14.77], [6.127, 10.033, 6.081], [5.412, 6.692, 6.388], [10.048, 13.423, 1.16], [7.611, 10.216, 1.858], [5.55, 4.156, 14.687], [9.083, 6.514, 3.97], [5.182, 11.777, 12.536], [8.877, 1.687, 7.752], [2.732, 12.063, 5.532], [2.528, 3.35, 6.304], [10.762, 10.312, 14.119], [2.195, 13.928, 14.277], [0.226, 5.113, 6.368], [13.256, 0.549, 12.826], [0.298, 9.52, 3.734], [7.097, 12.994, 9.27], [1.602, 14.36, 7.374], [9.94, 0.291, 11.604], [11.46, 10.14, 3.432], [9.382, 2.896, 1.988]]}}, "run_times": ["melt and quench on a learned NEP in LAMMPS, and an anneal on PET-MAD-S 1.6, 6 runs (99 to 101 atoms): 901 to 1,135 s each on 4 vCPUs (AMD EPYC).", "r²SCAN+rVV10 relaxation in VASP, 6 runs (99 to 101 atoms): 585 to 2,049 s each on 16 vCPUs (AMD EPYC, Intel Xeon).", "r²SCAN response to a field in VASP, with no result: 107 s on 16 vCPUs (AMD EPYC).", "r²SCAN+rVV10 elastic constants in VASP, 6 runs (99 to 101 atoms): 821 to 1,575 s each on 16 vCPUs (AMD EPYC, Intel Xeon).", "HSE06 levels in VASP, 4 runs (99 to 101 atoms): 235 to 271 s each on 16 vCPUs (AMD EPYC).", "r²SCAN optical spectrum in VASP, 4 runs (99 to 101 atoms): 441 to 905 s each on 16 vCPUs (AMD EPYC, Intel Xeon).", "r²SCAN response to a field in VASP, 3 runs (99 to 101 atoms): 1,669 to 3,100 s each on 16 vCPUs (Intel Xeon).", "r²SCAN+rVV10 force constants in VASP, 3 runs (99 to 101 atoms): 530 to 949 s each on 16 vCPUs (AMD EPYC, Intel Xeon)."]}